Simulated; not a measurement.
{"formula": "Rb3P", "space_group": "P6_3/mmc", "property": "Bader charges", "method": {"name": "r²SCAN+rVV10, with Bader's analysis of the density", "program": "our DFT code", "known_error": "In our tests on over 100 crystals, our DFT code's and VASP's mean charges of an element differed by 0.01 e in the median, and by about 0.3 e at most, in perchlorates, where our DFT code's match a calculation with all the electrons."}, "notes": ["A Bader charge is not an oxidation state: in a salt it's usually smaller, and in an alloy it also counts how the atoms share the space.", "Our own script averages the atoms' charges, and gives any maximum of the density on a bond between two like atoms of a non-metal or metalloid to those atoms."], "caution": "The crystal's structure or ground state is in some doubt; see the notes after the results.", "values": {"mean_charges_e": {"Rb": 0.67, "P": -2.0}, "mean_basin_volumes_Å3": {"Rb": 33.6, "P": 56.9}}, "structure": {"cell": {"a": 5.908, "c": 10.427}, "sites": [["Rb", "2b", 0, 0, 0.25], ["Rb", "4f", "1/3", "2/3", 0.5814], ["P", "2c", "1/3", "2/3", 0.25]], "relaxed_in": "r²SCAN+rVV10", "starting_structure": "a calculated one from the Alexandria database"}, "ground_state": {"method": "r²SCAN+rVV10", "program": "our DFT code", "energy_above_hull_meV_per_atom": 0, "magnetic_order": "none"}, "notes_on_the_results": {"notes": ["The remaining notes are on the crystal's structure and ground state.", "In r²SCAN+rVV10, a gap as narrow as this crystal's is often half the real one, or less."]}, "run_times": {"this_property": ["Our DFT code, r²SCAN+rVV10 single point with Bader charges (8 atoms, 196 k-points): 23 s on 4 vCPUs (Intel Xeon)."]}}